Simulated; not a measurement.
{"formula": "Mg5PtIn", "space_group": "P4/mmm", "property": "orbital make-up of the electronic states", "method": {"name": "r²SCAN, with Löwdin's projections of the states", "program": "our DFT code", "known_error": "In our tests on 61 crystals, our DFT code and VASP agreed within 0.05 eV on a centre and 1 point on a share nine times in ten, but another choice of orbitals often changes a share by 10 to 60% of itself, and typically moves a centre by 0.1 eV, or by 0.3 for an early metal's d and 0.7 for a metal's p."}, "notes": ["Our DFT code projects the states on free atoms' orbitals, made orthogonal by Löwdin's method, and our own script averages over energy, so counts and shares are approximate.", "A shell's centre is the mean energy of the middle 80% of its filled states, over all its element's atoms, and its marks are the means around their 10% and 90% points. Its count includes its share of the bonds, so a formally empty shell has one too.", "Energies are from the Fermi level, and states are counted down to −12 eV, or −17 for In 5s and In 5p. A shell may have gaps between its marks, so its centre is a mean and needn't be a level. Weight in a distant band can pull a mark far out, and the centre too.", "Densities of states are of both spins, and are converged to about 5%, except beside narrow peaks and in dips. Those at the Fermi level are averaged over about 0.1 eV, so beside a steep edge they take in its tail.", "These states are calculated without spin–orbit coupling, which would split In 5p and Pt 5d."], "caution": "Some of these results are doubtful; see the notes after them.", "structure": {"cell": {"a": 4.546, "c": 7.1}, "sites": [["Mg", "1a", 0, 0, 0], ["Mg", "4i", 0, 0.5, 0.2967], ["Pt", "1b", 0, 0, 0.5], ["In", "1c", 0.5, 0.5, 0]], "relaxed_in": "r²SCAN", "starting_structure": "a calculated one from the Alexandria database"}, "values": {"filled_shells": {"Pt 5d": {"electrons_per_atom": 9.5, "centre_eV": -3.4, "lower_mark_eV": -4.0, "upper_mark_eV": -2.6}, "In 5s": {"electrons_per_atom": 1.7, "centre_eV": -5.59, "lower_mark_eV": -7.6, "upper_mark_eV": -2.1}, "In 5p": {"electrons_per_atom": 3.8, "centre_eV": -2.2, "lower_mark_eV": -4.9, "upper_mark_eV": -0.4}}, "states_at_the_fermi_level_per_eV_per_atom": 0.33, "mean_states_per_eV_per_atom_in_ranges_from_the_fermi_level": {"−1.5 to 0 eV": 0.38, "−0.3 to 0 eV": 0.37, "0 to 0.3 eV": 0.31, "0 to 1.5 eV": 0.28}, "shares_at_the_fermi_level_percent": {"In 5p": 35, "Pt 5d": 4, "In 5s": 2, "the rest": 58}, "states_at_the_fermi_level_per_eV_per_atom_of_its_element": {"Pt 5d": 0.1, "In 5s": 0.047, "In 5p": 0.83}}, "ground_state": {"method": "r²SCAN", "program": "our DFT code", "energy_above_hull_meV_per_atom": 1, "magnetic_order": "none"}, "notes_on_the_results": {"notes": ["Within 1.5 eV of the Fermi level the density of states, per eV and atom and averaged over about 0.1 eV, is highest (0.42) at −0.85 eV. Within 1.5 eV of the Fermi level it is lowest (0.24) at +0.95 eV.", "The rest of the states lies in shells that aren't named, such as most elements' outer s, or in no orbital, as between the atoms. At the Fermi level it is so large that the named shells are a poor description. Most metals' empty p shells aren't projected on, so their neighbours' counts and shares take in part of that weight."]}, "run_times": {"this_property": ["Our DFT code, r²SCAN single point with density of states (7 atoms, 320 k-points, 2,250-point k-mesh for the density of states): 38 s on 4 vCPUs (AMD EPYC)."]}}